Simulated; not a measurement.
{"formula": "C8H4N4S2", "space_group": "P2_1/c", "property": "effective masses", "method": {"name": "r²SCAN+rVV10 without spin–orbit coupling or phonons, as the bare bands' conductivity masses, averaged over each edge's carriers at 300 K", "program": "The DFT code and BoltzTraP2 26.3.1", "known_error": "We have no test on crystals of molecules, whose masses depend strongly on the functional, and whose real carriers often hop as small polarons."}, "notes": ["A carrier's mass is the harmonic mean over directions.", "The distance to the next band is the least at one k-point, among the states within 0.1 eV of the edge."], "caution": "The crystal's structure or ground state is in some doubt; see the notes after the results.", "values": {"electron_mass_mₑ": 2.0, "electron_masses_by_direction_mₑ": {"along b": 1.4, "normal to the bc plane": 1.8, "along c": 4.6}, "electron_density_of_states_mass_mₑ": 2.1, "effective_density_of_conduction_states_at_300_K_per_cm3": 7.4e+19, "conduction_bottom_at": "Γ", "distance_to_the_next_conduction_band_eV": 0.0, "hole_mass_mₑ": 2.3, "hole_masses_by_direction_mₑ": {"at 13° from [10−1]": 1.6, "at 28° from the normal to the bc plane": 3.0, "along b": 3.0}, "hole_density_of_states_mass_mₑ": 2.2, "effective_density_of_valence_states_at_300_K_per_cm3": 8.3e+19, "valence_top_at": "Γ", "distance_to_the_next_valence_band_eV": 0.01}, "structure": {"cell": {"a": 3.836, "b": 7.757, "c": 14.121, "beta": 98.11}, "sites": [["C", "4e", 0.089, 0.1487, 0.184], ["C", "4e", 0.1021, 0.1074, 0.5943], ["C", "4e", 0.1194, 0.6878, 0.9806], ["C", "4e", 0.1375, 0.5715, 0.3888], ["H", "4e", 0.1796, 0.0811, 0.25], ["H", "4e", 0.2404, 0.0574, 0.8821], ["N", "4e", 0.2043, 0.1903, 0.6757], ["N", "4e", 0.2406, 0.6545, 0.4706], ["S", "4e", 0.2713, 0.6034, 0.0946]], "relaxed_in": "r²SCAN+rVV10", "starting_structure": "a measured one from the Crystallography Open Database"}, "ground_state": {"method": "r²SCAN+rVV10", "program": "dft", "energy_above_hull_meV_per_atom": 298, "magnetic_order": "none"}, "notes_on_the_results": {"notes": ["The remaining notes are on the crystal's structure and ground state.", "In our tests on crystals of molecules, so narrow a gap in r²SCAN+rVV10 was typically 25 to 40% narrower than HSE06's, which may itself be too narrow."]}, "run_times": {"this_property": ["r²SCAN+rVV10 single point with band energies, 5 runs (36 atoms, 24 k-points): from 11 s (bands at 133 k-points) to 24 s (bands at 123 k-points) on 16 vCPUs, summing to 92 s.", "BoltzTraP2, band interpolation and Boltzmann transport (36 atoms, 6 bands, 280 irreducible k-points): 4 s on 4 vCPUs (AMD EPYC).", "Together these used 25 vCPU-minutes."]}}